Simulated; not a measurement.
{"formula": "Sr6Ca2MnFe7O24", "space_group": "Cmm2", "property": "band gap", "method": {"name": "HSE06, without phonons or spin–orbit coupling", "program": "dft", "known_error": "In our tests HSE06 and r²SCAN disagreed on which magnets are half-metals, as on Co₂MnSi and Co₂FeSi, and we have no test of one spin's gap against measurement."}, "notes": ["HSE06 exaggerates a metal's splitting of the spins, and can make a half-metal of one that really has no such gap, or no moments.", "The calculation keeps the crystal's symmetry, so it could miss a gap that needs orbitals or charges to order, or atoms to pair.", "The remaining notes are on the crystal's structure and ground state.", "r²SCAN+U can choose the wrong magnetic order, or give one to a crystal that really has none."], "caution": "The crystal's structure or ground state is in some doubt; see the notes after the results.", "values": {"band_gap_eV": 0.0, "gap_of_one_spin_eV": 1.75, "sizes_of_the_largest_moments_within_atomic_spheres_μB": {"Fe": 3.6, "Mn": 2.85}}, "structure": {"cell": {"a": 10.83, "b": 10.828, "c": 7.656}, "sites": [["Sr", "4d", 0.2493, 0, 0.0003], ["Sr", "4d", 0.2495, 0, 0.4991], ["Sr", "4e", 0, 0.2495, 0], ["Ca", "4e", 0, 0.2474, 0.4975], ["Mn", "2a", 0, 0, 0.251], ["Fe", "2a", 0, 0, 0.7482], ["Fe", "2b", 0, 0.5, 0.2514], ["Fe", "2b", 0, 0.5, 0.7479], ["Fe", "4c", 0.25, 0.25, 0.251], ["Fe", "4c", 0.25, 0.25, 0.7479], ["O", "2a", 0, 0, 0.0007], ["O", "2a", 0, 0, 0.4988], ["O", "2b", 0, 0.5, 0.0004], ["O", "2b", 0, 0.5, 0.4991], ["O", "4c", 0.25, 0.25, 0.502], ["O", "4c", 0.25, 0.25, 0.9972], ["O", "8f", 0.1235, 0.1256, 0.2535], ["O", "8f", 0.1233, 0.3751, 0.2529], ["O", "8f", 0.125, 0.127, 0.7463], ["O", "8f", 0.1244, 0.3739, 0.7466]], "relaxed_in": "r²SCAN+U (U = 1.7 eV on Mn and 2.5 eV on Fe)", "starting_structure": "a calculated one from the Materials Project"}, "ground_state": {"method": "r²SCAN+U", "program": "dft", "energy_above_hull_meV_per_atom": 19, "band_gap_eV": 0.0, "magnetic_order": "ferromagnetic"}, "notes_on_the_results": {"notes": ["It is a half-metal in HSE06: the minority spin has a gap of 1.75 eV, with the Fermi level about 0.6 eV above the gap's lower edge.", "In r²SCAN+U it is a half-metal too.", "The remaining notes are on the crystal's structure and ground state.", "The crystal comes out as a metal with its U, which suits insulators: a U favours moments, and an order of charges or orbitals that would open a gap can be missed."]}, "run_times": {"this_property": ["HSE06 single point with band energies, 2 runs (40 atoms, 32 k-points, bands at 3 k-points, spin-polarised): 2.4 to 2.8 min each on 32 vCPUs (AMD EPYC).", "PBEsol+U single point, 6 runs (40 atoms, 8 k-points, spin-polarised): 28 to 48 s each on 4 vCPUs (AMD EPYC), summing to 4.0 min.", "PBEsol+U search for the lowest filling of the orbitals (40 atoms, 8 k-points, spin-polarised, light settings): 11 min on 4 vCPUs (AMD EPYC).", "Together these used 3.8 vCPU-hours."]}}